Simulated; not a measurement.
{"compound": "Al(C8H20N3)Cl2", "formula": "C8H20AlCl2N3", "g_per_mol": 256.2, "ligands_with_charges_guessed_from_their_bond_lengths": {"C8H20N3": "CN(C)CC[N-]CCN(C)C, bound by 3 N in the start", "Cl": "[Cl-], bound by 1 Cl in the start"}, "crystal": "This packing is hypothetical. The start is the measured structure of Ga(C8H20N3)Cl2 (at 173 K, Luo et al., 2006, doi:10.1039/b607164c; COD 7007542), with its Ga replaced by Al. A real crystal of the compound, if there is one, may pack or join in another way, which would probably make it less volatile. Some of its sites were disordered, and only one of each was kept. As it's used here, it's in P2_1/c and is made of molecules, with 4 C8H20AlCl2N3 in a primitive cell.", "method": "Plane-wave PAW DFT in VASP 6.6.1, at 520 eV, without spin–orbit coupling. rev-vdW-DF2 relaxed the crystal, with its cell and in its starting symmetry unless a mode at Γ proved clearly unstable, and the free molecule. r²SCAN-D4, r²SCAN+rVV10 and, in all but the dearest crystals, PBE0-D4 are single points on those structures. The compound is taken to stay this crystal and to evaporate whole: melting, other crystal forms, the loss of a ligand and decomposition weren't calculated, so a value doesn't show that it can be sublimed. Each molecule is in a cube that keeps it over 9 Å from its images, with a dipole correction. The crystal's k-mesh is 2×2×2 for its energies, in a primitive cell of 9.3×10.1×13.5 Å, and repeats over at least 10.5 Å for its relaxation. PBE0's exact exchange is cut off at 7 Å in both phases. No larger or smaller molecule was tried in the vapour. Its vibrations weren't calculated, so it has no vapour pressure, and the crystal's stability is untested.", "known_errors": ["In a check against measurements, rev-vdW-DF2 met our marks for enthalpies and temperatures, but missed our mark for changes between like compounds. They're mostly halides, carbonyls, cyclopentadienyls and β-diketonates, with no amide or alkoxide. Some vibrations, single points and gases' shapes were redone after its first scores.", "On 69 measured crystals the enthalpy's mean error was 13% in rev-vdW-DF2, 13% in r²SCAN-D4, 19% in r²SCAN+rVV10 and 11% in PBE0-D4, with biases of +8%, +3%, +17% and +3%. Part of that is the measurements', as two of one compound differ by 13% on average, in the 39 that have several. In rev-vdW-DF2 the change between 92 like pairs was off by 14 kJ/mol (81% of its mean size), with the right sign in 40 of the 53 changes of 10 kJ/mol or more.", "On 29, the kelvins at which a measured pressure is reached were off by 8%, 12%, 8% and 12%, in that order of methods, and the pressures by a mean 1.0, 1.6, 1.0 and 1.7 powers of ten. For the 16 metal-organics, hypothetical packings included, log10 of the calculated pressure over the measured one averaged +1.2, +1.9, +0.1 and +2.4, and 9 M(acac)3's entropies of sublimation were 12 to 20% too high, which r²SCAN+rVV10's high enthalpies offset.", "Hypothetical packings were off by 24% in 25 enthalpies and 15% in 6 temperatures, in rev-vdW-DF2. The worst temperature, ZrBr4's, was off by -44%.", "A second DFT program, our DFT code, repeated 44 early crystals' static energies on the same structures. It differed by a mean 1.5% in r²SCAN+rVV10, but was always lower in rev-vdW-DF2: by 4 to 7% for compounds with carbon, and by up to 18% for halides.", "In small crystals, 680 eV (six tested) or finer grids (five) moved the static energies by 0.6% at most. Another 3 Å on the least vacuum and the mesh's least repeat (eleven) moved them by up to 0.3%, or 2% in SbI3. A larger cell for the vibrations moved six crystals' entropies by up to 1.6%, and their lowest optical modes by up to 7%, but in 39 whose first cell had forces of over 0.04 eV/Å it moved the entropy by up to 6%, and in 17 of those a low mode by 10 to 58%. ", "For a random 30 early molecules of over 35 atoms, a longer search of the gas's shapes, from another seed, gained at most 0.6 kJ/mol (0.3% of the static energy). "], "spin": {"net_unpaired_electrons": "0", "about": "No other spin of the crystal's own molecule was calculated."}, "sublimation": [{"change": "Al(C8H20N3)Cl2, crystal → Al(C8H20N3)Cl2, gas", "static_energy_kJ_per_mol": {"rev-vdW-DF2": 104.8, "r²SCAN-D4": 94.0, "r²SCAN+rVV10": 107.2, "PBE0-D4": 89.9, "range": "17.3 kJ/mol, 17% of their mean size"}, "enthalpy_at_298_K_kJ_per_mol_guessed_as_2RT_less": {"rev-vdW-DF2": 99.9, "r²SCAN-D4": 89.0, "r²SCAN+rVV10": 102.3, "PBE0-D4": 84.9, "range": "17.4 kJ/mol, 19% of their mean size"}}], "parts_of_the_first_static_energy_kJ_per_mol": {"parting_the_rigid_molecules_in_rev-vdW-DF2": 108.7, "their_relaxing_in_the_gas_in_rev-vdW-DF2": -3.8, "the_D4_term_of_r²SCAN-D4": 56.1, "the_D4_term_of_PBE0-D4": 89.8}, "in_rev-vdW-DF2": {"mean_bonds_Å": {"relaxed_crystal": {"Al–Cl": 2.207, "Al–N": 2.042}, "gas": {"Al–Cl": 2.184, "Al–N": 2.056}}, "crystal": {"density_g_per_cm3": 1.332, "short_contacts_between_molecules_Å": {"H···H": 2.05, "C···H": 2.66, "Cl···H": 2.76}, "space_group": "P2_1/c", "hall_symbol": "-P 2ybc", "cell_Å_and_degrees": [10.118, 13.546, 9.322, 90.0, 91.143, 90.0], "fractional_sites": "Cl 0.0568 0.3974 0.7739; Cl 0.4086 0.3826 0.8053; Al 0.2434 0.4663 0.7065; N 0.2671 0.5751 0.5939; N 0.2340 0.5775 0.8707; N 0.2466 0.3929 0.5023; C 0.2984 0.6695 0.6571; C 0.2499 0.5699 0.4400; C 0.1007 0.6235 0.8721; C 0.2700 0.5464 0.0185; C 0.1710 0.2999 0.4859; C 0.3838 0.3734 0.4569; C 0.3310 0.6505 0.8155; C 0.1864 0.4699 0.4072; H 0.2152 0.7233 0.6461; H 0.3848 0.7060 0.6083; H 0.3444 0.5787 0.3818; H 0.1822 0.6280 0.3972; H 0.1046 0.6928 0.9346; H 0.0313 0.5727 0.9225; H 0.0662 0.6394 0.7620; H 0.2590 0.6084 0.0944; H 0.3726 0.5202 0.0226; H 0.2038 0.4860 0.0496; H 0.1788 0.2713 0.3756; H 0.0669 0.3130 0.5107; H 0.2117 0.2441 0.5606; H 0.3829 0.3493 0.3436; H 0.4265 0.3146 0.5242; H 0.4445 0.4402 0.4688; H 0.4299 0.6167 0.8272; H 0.3293 0.7190 0.8798; H 0.0802 0.4728 0.4307; H 0.1962 0.4481 0.2935"}, "gas": {"Al(C8H20N3)Cl2": {"search": "The learned potential OrbMol-v2 relaxed 16 shaken starts, with any groups turned, and no other isomer tried. DFT relaxed the shape that it has in the crystal's start, and the potential's lowest. They ended within 0.3 kJ/mol.", "ligand_atoms_at_bonding_distance": "Al has 2 Cl and 3 N", "dipole_D": 3.56, "structure_Å": "Cl -1.707 0.342 -1.552; Cl -0.681 -2.008 0.973; Al -0.198 -0.138 -0.048; N 1.276 0.890 0.310; N -1.043 1.151 1.477; N 1.196 -1.044 -1.440; C 1.358 1.683 1.504; C 2.392 0.932 -0.594; C -1.425 2.460 0.897; C -2.188 0.619 2.244; C 0.620 -1.713 -2.624; C 2.083 -2.001 -0.737; C 0.144 1.319 2.361; C 1.974 0.159 -1.847; H 1.378 2.779 1.293; H 2.278 1.474 2.094; H 3.320 0.498 -0.153; H 2.658 1.969 -0.897; H -1.617 3.190 1.705; H -2.329 2.332 0.290; H -0.622 2.829 0.247; H -2.509 1.347 3.012; H -1.903 -0.326 2.721; H -3.021 0.427 1.554; H 1.423 -2.104 -3.275; H 0.001 -1.001 -3.183; H -0.015 -2.545 -2.290; H 1.511 -2.902 -0.489; H 2.448 -1.556 0.196; H 2.939 -2.268 -1.384; H 0.314 0.347 2.852; H -0.061 2.078 3.140; H 1.301 0.779 -2.460; H 2.844 -0.137 -2.464"}}}, "run_times": ["r²SCAN single point on a molecule, to choose its spin, in VASP (34 atoms): 46 s on 16 vCPUs (AMD EPYC).", "rev-vdW-DF2 relaxation of a crystal and its cell in VASP (136 atoms): 1,454 s on 16 vCPUs (AMD EPYC).", "single points on a crystal, up to r²SCAN+rVV10, in VASP (136 atoms): 1,871 s on 16 vCPUs (AMD EPYC).", "single points on a crystal, up to PBE0, in VASP (136 atoms): 4,270 s on 16 vCPUs (AMD EPYC).", "rev-vdW-DF2 single point on a molecule in its crystal's shape, in VASP (34 atoms): 133 s on 16 vCPUs (AMD EPYC).", "a search of a molecule's shapes, with the learned potential OrbMol-v2 (34 atoms): 22 s on 8 vCPUs (Intel Xeon).", "rev-vdW-DF2 relaxation of a molecule in VASP, 2 runs (34 atoms): 290 to 420 s each on 16 vCPUs (Intel Xeon).", "single points on a molecule, up to r²SCAN+rVV10, in VASP (34 atoms): 283 s on 16 vCPUs (AMD EPYC).", "single points on a molecule, up to PBE0, in VASP (34 atoms): 339 s on 16 vCPUs (AMD EPYC)."]}